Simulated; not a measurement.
{"formula": "NaLi2CuBr4", "space_group": "I-42m", "property": "point defect", "of": {"defect": "Na on Cu's site"}, "method": {"name": "r²SCAN+rVV10 supercell at one k-point, searched from several starting structures in PBEsol, corrected for its size, and set against HSE06's band edges", "program": "VASP 6.6.1, with our DFT code for the band edges and the permittivity, and pydefect 0.10.1 for the correction"}, "notes": ["Charges from +2 to −2 were calculated, in a supercell of 48 atoms whose images lie 11.1 Å apart. There, at one mean-value k-point, away from Γ, VASP relaxed twelve defect structures with PBEsol, and then, with r²SCAN+rVV10, the best at each charge that the defect held. A relaxation stops, often at its first step in the second functional, once it is predicted to gain under 4 meV more in the first or 8 meV in the second, and that gain is counted. One that runs out of steps may have up to 50 meV left. The size correction (after Kumagai and Oba) uses a static permittivity of 4.7.", "An electron that might trap itself beside it wasn't sought. Only the nearest neighbours are listed, so longer bonds may be left out. HSE06 often makes so wide a gap too narrow, by a few tenths of an eV or, in the widest, by over 2 eV, so levels may lie further from one edge or both than is given, and one just inside the true gap may be missed. The edges' error also passes into the formation energies of charged states, and of those with a shallow or localised carrier.", "The remaining notes are on the crystal's structure and ground state.", "r²SCAN binds monovalent Cu in halides too weakly against divalent Cu and the metal, by 0.3 to 0.5 eV for each Cu atom in our tests against measurement. So it makes the real CuCl, CuBr and CuI unstable, and halides with less Cu too stable.", "r²SCAN+rVV10 puts Cu's and Ag's filled d levels too high, so such a compound's gap is typically 1 to 2 eV too narrow, and can close."], "caution": "Some of these results are doubtful; see the notes after them.", "values": {"host_band_gap_eV": 4.03, "stable_charges": [0], "transition_levels": [], "formation_energy_with_fermi_level_at_valence_band_top_eV": {"0": 0.23}, "formation_energy_with_fermi_level_in_mid_gap_eV": 0.23, "growth_for_these_energies": {"chemical_potentials_from_elements_at_0_K_eV": {"Na": -2.89, "Cu": 0.0}, "in_equilibrium_with": ["the phases into which the crystal would decompose, in its place", "elemental Cu", "solid Cu₃Br₄ from OQMD", "solid NaBr from the Materials Project"]}}, "structure": {"cell": {"a": 6.039, "c": 11.353}, "sites": [["Na", "2a", 0, 0, 0], ["Li", "4d", 0, 0.5, 0.25], ["Cu", "2b", 0, 0, 0.5], ["Br", "8i", 0.2263, 0.2263, 0.3675]], "relaxed_in": "r²SCAN+rVV10", "starting_structure": "a calculated one from the Alexandria database"}, "ground_state": {"method": "r²SCAN+rVV10", "program": "our DFT code", "energy_above_hull_meV_per_atom": 66, "magnetic_order": "none"}, "notes_on_the_results": {"notes": ["Aligned by the mean electrostatic potential, HSE06's valence-band top lies 1.13 eV below r²SCAN+rVV10's, and its conduction-band bottom 0.26 eV above r²SCAN+rVV10's, whose gap is 2.64 eV with the supercell's settings. Unless it is said below, a deep level stays put while those edges move, so its depth changes by that edge's shift.", "At a charge of 0, it has 4 Br at 2.70 Å, where Cu had 4 Br at 2.45 Å. At a charge of +1 the defect has the localised hole. 86% of its orbital is on one Cu. The Cu's 4 bonds to Br, of 2.44 Å, change by between −0.03 and +0.01 Å.", "By these energies the crystal can't form from Br₂ at 1000 K and 1 bar (−1.08 eV for Br), so, of the growths that its competing phases allow, the one that needs the least of that gas is taken, whether or not it is the best. These energies put the crystal 66 meV per atom above its competing phases of other formulas, so it is taken as level with them, which narrows the chemical potentials' range or fixes them.", "The following capture's numbers are only for information, and aren't settled, since the energy of one of its two charges isn't. At a charge of +1 the defect can capture an electron from the conduction-band bottom, which frees 3.56 eV. The atoms then move, by 4.2 amu^½ Å in mass-weighted distance, and give 0.41 eV to phonons, so the emission peaks at 3.15 eV. Of that relaxation, 0.19 eV is the correction for the cell's size, mostly for the ions' polarisation beyond it. The motion and its forces are only those within the cell. By the forces that set off that motion, the phonons' mean energy is 33 meV, and so the Huang–Rhys factor is 13. That makes the band 0.27 eV wide at half its height in the cold, and 0.36 eV at 300 K. The two states' parabolas cross 6.1 eV up, which is the classical barrier to capture without light. Any error in HSE06's gap passes into these energies.", "A hole traps itself beside it by 0.47 eV, and in the perfect crystal by 0.38 eV, so the defect hardly binds it, and the energy and levels at a charge of +1 aren't counted.", "These numbers aren't settled, and are only for information. With the Fermi level at the valence-band top, the formation energy came out at −0.23 eV at a charge of +1. A localised carrier's energy is from an orbital of the distorted cell without it, and moves with its band edge from r²SCAN to HSE06. Counted from the valence-band top, the runs put the level (+1/0) at 0.47 eV.", "No growth is in equilibrium with so unstable a crystal. Its own atoms' chemical potentials are on average 0.07 eV higher than those that are used, and one element's may be many times that, which would shift the formation energies, but not the levels."], "on_the_method": {"known_error": "This sort of defect wasn't checked systematically, but donors' levels deeper than 0.1 eV were 0.4 eV from measured ones on average, and anion vacancies' 0.6 eV; formation energies were 0.5 eV off for Schottky and Frenkel pairs, nearly all in halides, and a like calculation of neutral oxygen vacancies was 0.8 eV off."}}, "run_times": {"this_property": ["Our DFT code, r²SCAN single point, 2 runs (8 atoms): 10 s (75 k-points) and 13 s (200 k-points) on 4 vCPUs (Intel Xeon).", "Our DFT code, r²SCAN single point with band energies, 3 runs (8 atoms): from 11 s (75 k-points, bands at 3 k-points) to 16 s (75 k-points, bands at 49 k-points) on 4 vCPUs (Intel Xeon), summing to 40 s.", "Our DFT code, HSE06 single point (8 atoms, 75 k-points): 33 s on 16 vCPUs (Intel Xeon).", "Our DFT code, r²SCAN DFPT Γ-point phonons, permittivity and Born charges with their ground state (8 atoms, 75 k-points, further k-points of its own for the field's response): 25 s on 16 vCPUs (Intel Xeon).", "pydefect, finite-size charge corrections, 15 runs: 2 to 3 s each on 4 vCPUs (Intel Xeon), summing to 31 s.", "Its runs, timed or not, include those on the perfect crystal, and any on an element, but not those behind its hull of competing phases."]}}